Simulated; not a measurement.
{"formula": "CaWO4", "space_group": "I4_1/a", "property": "the elastic constants, and the bulk, shear and Young's moduli", "method": {"name": "small strains, starting from the crystal as relaxed in PBE", "program": "our DFT code", "run_in": "PBE", "as_run": ["Our DFT code strained the relaxed crystal, in PBE."], "in_general": "The cell is strained slightly along each independent direction, its atoms are relaxed, and the elastic constants are read from the stresses, in the ground state's own method and magnetic order. The moduli are Hill's means for a dense polycrystal at 0 K. They say how a perfect crystal gives at first, and nothing of when it yields or breaks. Our DFT code, VASP or ABINIT gives the forces and stresses, and our own scripts fit the constants to them. Outside our DFT code they also relax the atoms, and they correct VASP's stress for its cutoff."}, "notes": ["Our DFT code strained the relaxed crystal, in PBE."], "values": {"bulk_modulus_in_GPa": 72, "shear_modulus_in_GPa": 32, "Young's_modulus_in_GPa": 84}, "structure": {"origin_choice": 2, "cell": {"a": 5.305, "c": 11.523}, "sites": [["Ca", "4a", 0, 0.25, 0.125], ["W", "4b", 0, 0.25, 0.625], ["O", "16f", 0.149, 0.0075, 0.7102]], "relaxed_in": "PBE", "starting_structure": "a measured one from the Crystallography Open Database"}, "notes_on_the_results": {"notes": ["Elastic constants in GPa (atoms relaxed under strains of about 1%, x along a and y in the plane of a and b): C₁₁ = 129, C₁₂ = 51.6, C₁₃ = 44.3, C₃₃ = 113, C₄₄ = 27.7, C₆₆ = 34.2, C₁₆ = −11.8.", "A polycrystal, by Hill's mean: bulk modulus 72.2 GPa, shear modulus 32.3 GPa, Young's modulus 84.4 GPa, Poisson's ratio 0.31."]}, "run_times": {"this_calculation": ["Our DFT code, PBE relaxation in a fixed cell for the elastic constants, 4 runs (12 atoms, 128 k-points): from 9 s (5 steps) to 24 s (6 steps) on 16 vCPUs (Intel Xeon), summing to 57 s.", "Our DFT code, PBE relaxation in a fixed cell for the elastic constants (12 atoms, 128 k-points, 1 step): 4 s on 4 vCPUs (Intel Xeon).", "Together these used 15 vCPU-minutes."]}}